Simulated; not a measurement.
{"formula": "CdP2", "space_group": "P4_32_12", "property": "the electronic and static permittivities, Born charges and optical vibrations at Γ", "method": {"name": "the dielectric response, starting from the crystal as relaxed in HSE06+D3", "program": "our DFT code", "run_in": "HSE06+D3", "by_quantity": ["birefringence: HSE06+D3, of the electrons alone, at long wavelengths; in size", "refractive index: HSE06+D3, of the electrons alone, at long wavelengths"], "in_general": "Perturbation theory gives the electronic permittivity and, except in most magnets, the Born charges. Where it can't take the ground state's functional, another stands in. Harmonic vibrations give the ions' part. Against measurements, r²SCAN's electronic permittivity was typically 5% off (HSE06's 2%), at worst 31% high or 66% low, and the top frequency 3%. Across 120 crystals, r²SCAN's static permittivity was typically 4% off below 20, and 21% above. Our DFT code gives the electrons' response and force constants. A repeat uses VASP. Our own scripts take slopes where runs give only forces or Berry phases, impose symmetry and sum rules, find the modes, and apply Gonze and Lee's formulas.", "caveats": ["Our DFT code calculated the response to a field and the vibrations at Γ by perturbation theory in HSE06+D3, for the relaxed crystal. The force constants come from a coarser k-mesh than usual, and are corrected by the change that r²SCAN shows between the two. The field's k-mesh was a little too coarse. So the response is corrected by two thirds of the change that r²SCAN shows from that mesh to a converged one, since HSE06's electronic permittivity changed by about that share in our tests."]}, "values": {"electronic_permittivity": 8.2, "static_permittivity": 9.6, "refractive_index": 2.863, "birefringence": 0.088, "lowest_optical_vibration_at_Γ_in_cm⁻¹": 41, "highest_vibration_at_Γ_without_the_longitudinal_shift_in_cm⁻¹": 498, "highest_vibration_at_Γ_with_the_longitudinal_shift_in_cm⁻¹": 498}, "structure": {"cell": {"a": 5.234, "c": 19.645}, "sites": [["Cd", "8b", 0.1266, 0.3475, 0.2024], ["P", "8b", 0.0202, 0.0207, 0.6258], ["P", "8b", 0.192, 0.7143, 0.4348]], "relaxed_in": "HSE06+D3", "starting_structure": "a calculated one from the Materials Project"}, "notes_on_the_results": {"notes": ["Our DFT code calculated the response to a field and the vibrations at Γ by perturbation theory in HSE06+D3, for the relaxed crystal. The force constants come from a coarser k-mesh than usual, and are corrected by the change that r²SCAN shows between the two. The field's k-mesh was a little too coarse. So the response is corrected by two thirds of the change that r²SCAN shows from that mesh to a converged one, since HSE06's electronic permittivity changed by about that share in our tests. Uncorrected, its mean is 8.02.", "Electronic permittivity ε∞, with the ions held: 8.37 in the plane of a and b and 7.86 along c, with a mean of 8.20. Well below the gap and above the vibrations, the mean gives a refractive index of 2.863, and the birefringence is 0.088, with the lower index for a field along c.", "Born charges in e, as means over directions: Cd +1.73 (principal values +1.37, +1.73 and +2.10), P1 −0.94 (principal values −1.33, −1.16 and −0.32), P2 −0.79 (principal values −1.32, −0.96 and −0.10).", "Static permittivity, with the ions free and the cell held: 9.75 in the plane of a and b and 9.38 along c, with a mean of 9.63. Of the 1.43 that the ions add to the mean, 0.46 comes from the vibration at 192 cm⁻¹ (kinetic energy 63% P and 37% Cd), 0.33 from that at 221 cm⁻¹ (63% P and 37% Cd) and 0.14 from that at 121 cm⁻¹ (81% P and 19% Cd). The polar vibrations' mean frequency, weighted by what each adds and taken over inverse squares, is 169 cm⁻¹. That leaves out those under 74 cm⁻¹, which together add only 0.04.", "Optical vibrations at Γ, without the longitudinal shift, run from 41 to 498 cm⁻¹, and number 69. The lowest one's kinetic energy is 69% Cd and 31% P, and the highest one's 100% P. With the field that a long polar wave brings, the highest frequency in any direction is 498 cm⁻¹."]}, "run_times": {"this_calculation": ["Our DFT code, HSE06+D3 DFPT Γ-point phonons with their ground state (24 atoms, 16 k-points): 54 min on 32 vCPUs (Intel Xeon).", "Our DFT code, r²SCAN DFPT Γ-point phonons with their ground state, 2 runs (24 atoms): 4.4 min (32 k-points) and 11 min (16 k-points) on 16 vCPUs.", "Our DFT code, HSE06 single point (24 atoms, 16 k-points): 74 s on 16 vCPUs (AMD EPYC).", "Our DFT code, HSE06 DFPT permittivity and Born charges with their ground state (24 atoms, 16 k-points): 14 min on 32 vCPUs (Intel Xeon).", "Our DFT code, r²SCAN DFPT permittivity and Born charges with their ground state, 2 runs (24 atoms): 63 s (16 k-points) and 3.4 min (32 k-points, 400-point k-mesh for the field's response in a reduced basis) on 16 vCPUs (AMD EPYC).", "Together these used 42 vCPU-hours."]}}